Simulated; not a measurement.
{"formula": "Ni2Sb3As", "space_group": "Pm", "property": "Bader charges", "method": {"name": "r²SCAN, with Bader's analysis of the density", "program": "our DFT code", "known_error": "In our tests on over 100 crystals, our DFT code's and VASP's mean charges of an element differed by 0.01 e in the median, and by about 0.3 e at most, in perchlorates, where our DFT code's match a calculation with all the electrons."}, "notes": ["Sites are numbered by element in the order of the structure's list, and are given only where an element's atoms differ by 0.05 e or more.", "A Bader charge is not an oxidation state: in a salt it's usually smaller, and in an alloy it also counts how the atoms share the space.", "Our own script averages the atoms' charges, and gives any maximum of the density on a bond between two like atoms of a non-metal or metalloid to those atoms.", "Electrons between the atoms, as in an electride, count as an atom's unless the density has a maximum there.", "The values leave out spin–orbit coupling."], "values": {"mean_charges_e": {"Ni": -0.2, "Sb": 0.22, "As": -0.26}, "charges_of_unlike_sites_e": {"Ni1": -0.16, "Ni2": -0.24, "Sb1": 0.17, "Sb2": 0.23, "Sb3": 0.26}, "mean_basin_volumes_Å3": {"Ni": 13.5, "Sb": 23.8, "As": 21.1}}, "structure": {"cell": {"a": 5.061, "b": 3.808, "c": 6.193, "beta": 91.3}, "sites": [["Ni", "1a", 0, 0, 0], ["Ni", "1b", 0.4735, 0.5, 0.4818], ["Sb", "1a", 0.2005, 0, 0.6338], ["Sb", "1a", 0.7571, 0, 0.3466], ["Sb", "1b", 0.6925, 0.5, 0.8636], ["As", "1b", 0.2665, 0.5, 0.129]], "relaxed_in": "r²SCAN", "starting_structure": "a calculated one from the Open Quantum Materials Database"}, "ground_state": {"method": "r²SCAN", "program": "our DFT code", "energy_above_hull_meV_per_atom": 21, "magnetic_order": "none"}, "run_times": {"this_property": ["Our DFT code, r²SCAN single point with Bader charges (6 atoms, 720 k-points): 72 s on 4 vCPUs (AMD EPYC)."]}}